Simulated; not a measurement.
{"formula": "Ti2Ir9Zn", "space_group": "P4/mmm", "property": "plasma frequency and Fermi velocity", "method": {"name": "r²SCAN", "program": "The DFT code and BoltzTraP2 26.3.1", "known_error": "In our tests on 28 metals, its plasma frequencies missed the measured ones by 13% in the median and were mostly too high, most of all in the magnets Fe and FeSn, at 1.7 and 2.6 times the measured."}, "notes": ["BoltzTraP2 interpolated the bands from 1944 irreducible k-points. The sums over the Fermi surface are at 300 K, without spin–orbit coupling. The plasma frequency is Drude's, unscreened. All electrons are taken to have one mean free path λ, which isn't calculated. Correlations that make electrons heavier are left out."], "structure": {"cell": {"a": 3.851, "c": 11.512}, "sites": [["Ti", "2g", 0, 0, 0.3297], ["Ir", "1c", 0.5, 0.5, 0], ["Ir", "2e", 0, 0.5, 0.5], ["Ir", "2h", 0.5, 0.5, 0.3344], ["Ir", "4i", 0, 0.5, 0.1676], ["Zn", "1a", 0, 0, 0]], "relaxed_in": "r²SCAN", "starting_structure": "a calculated one from the Alexandria database"}, "values": {"plasma_frequency_eV": 5.01, "rms_fermi_velocity_1e5_m_per_s": 3.66, "resistivity_times_mean_free_path_1e-16_ohm_m2": 8.22, "lowest_plasma_frequency_eV": 4.27, "highest_plasma_frequency_eV": 5.34, "resistivity_times_mean_free_path_along_best_axis_1e-16_ohm_m2": 7.31, "resistivity_times_mean_free_path_along_worst_axis_1e-16_ohm_m2": 10.9}, "ground_state": {"method": "r²SCAN", "program": "dft", "energy_above_hull_meV_per_atom": 55, "magnetic_order": "none"}, "notes_on_the_results": {"notes": ["The plasma frequency is 5.34 eV in the ab plane and 4.27 along c, with a root mean square of 5.01. On their own k-mesh, these sums have 1.02 states per eV and atom at the Fermi level.", "The resistivity times λ is 7.31 × 10⁻¹⁶ Ω m² in the ab plane and 10.9 along c, with a harmonic mean of 8.22."]}, "run_times": {"this_property": ["r²SCAN single point with band energies (12 atoms, 256 k-points, bands at 56 k-points): 44 s on 4 vCPUs (Intel Xeon).", "r²SCAN single point with band energies, 10 runs (12 atoms, 256 k-points): from 8 s (bands at 126 k-points) to 44 s (bands at 320 k-points) on 16 vCPUs, summing to 3.4 min.", "BoltzTraP2, band interpolation and Boltzmann transport, 5 runs (12 atoms, 15 bands): from 8 s (56 irreducible k-points) to 54 s (1,944 irreducible k-points) on 4 vCPUs (AMD EPYC), summing to 94 s.", "Together these used 63 vCPU-minutes."]}}